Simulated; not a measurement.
{"formula": "Rh2IrPt9", "space_group": "P4/mmm", "property": "a calculation that gave no result", "of": {"calculation": "the spins' linear response", "settings": {"transition": "Curie", "functional": "r2SCAN"}}, "method": {"name": "the spins' linear response, for the crystal as relaxed in r²SCAN", "program": "dft"}, "notes": ["The remaining notes are on the crystal's structure and ground state.", "The magnetic orders were compared without spin–orbit coupling, which is strong on Rh, and can change which is lowest."], "caution": "The crystal's structure or ground state is in some doubt; see the notes after the results.", "structure": {"cell": {"a": 3.907, "c": 11.747}, "sites": [["Rh", "2g", 0, 0, 0.3327], ["Ir", "1a", 0, 0, 0], ["Pt", "1c", 0.5, 0.5, 0], ["Pt", "2e", 0, 0.5, 0.5], ["Pt", "2h", 0.5, 0.5, 0.3342], ["Pt", "4i", 0, 0.5, 0.1666]], "relaxed_in": "r²SCAN", "starting_structure": "a calculated one from the Alexandria database"}, "ground_state": {"method": "r²SCAN", "program": "dft", "energy_above_hull_meV_per_atom": 38, "magnetic_order": "ferromagnetic", "kind_of_order_is_decided_in_this_method": false}, "notes_on_the_results": {"notes": ["The calculation in r²SCAN gave no ordering temperature. On the response's finer mesh some of its spins lose over half of their moment, which makes it another magnetic state, so there are no values.", "The remaining notes are on the crystal's structure and ground state.", "The magnetic order is undecided, since the lowest states are too close to rank with confidence. DFT often gives a metal weak moments that the real one lacks, so this one's may not be real.", "Spin–orbit coupling takes the ground state's largest spin moment from 0.56 to 0.32 μB."]}, "run_times": {"this_calculation": ["r²SCAN single point (12 atoms, 100 k-points, spin-polarised, light settings): 19 s on 4 vCPUs (Intel Xeon).", "r²SCAN single point with exchange couplings (12 atoms, 486 k-points, spin-polarised): 91 min on 16 vCPUs (Intel Xeon).", "Together these used 24 vCPU-hours."]}}